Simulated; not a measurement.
{"material": "amorphous SiO₂/largely crystalline HfO₂ with an oxide layer of 75% Ta and 25% Sn", "family": "dipole layers between amorphous silica and largely crystalline hafnia", "design": {"dopant": "Ta", "codopant": "Sn", "share": 25}, "added_cations_1e14_per_cm2": {"Sn": 1.81, "Ta": 5.44}, "method": "Learned potentials made this structure. NEP89 quenched the two films, and PET-MAD relaxed them, and then, with every mass set to 25 u, melted the middle of the stack at 5000 K, held it at 3200 K for 4.5 ps, cooled it to 1400 K in 9 ps and then to 100 K, and relaxed it. r²SCAN at 500 eV (PAW, Γ point, dipole correction) then relaxed it for up to 12 steps, towards 0.12 eV/Å. Atoms tagged 0 stayed where the potentials put them, and those tagged 2 moved as one body. The undoped stacks' and crystalline oxides' values were calculated beforehand in the DFT code, with the same PAW files. A threshold shift is the vacuum step of a blank, which is the same stack with a layer of HfO₂, less this stack's.", "check_against_measurements": "This method missed its check: for six elements, differences between mean shifts were 0.32 V off, where 0.25 was allowed and predicting no change gives 0.44. That supports a large change's direction, and not its size. The other quantities are unchecked. No measured shift was compared for Sn.", "limits": "There is no silicon channel, gate metal or fixed charge, and the layer was put at the interface by hand. The potentials have no explicit long-range electrostatics. PET-MAD's energies favour large dipoles more than r²SCAN's do, so it probably exaggerates differences between layers. The slab's free faces can set its gap. The melt's height is fixed by an assumed volume for each oxide, which the added thickness mostly repeats.", "note": "This is one small glass. Its step scatters from glass to glass by 0.6 to 1.2 V, depending on the layer, so only the mean of many is a prediction. A state's shares are as the DFT code divides it among the atoms, and another division would give other shares.", "zero_of_the_shifts": "The blank only adds HfO₂ to HfO₂, which should shift nothing, yet its vacuum step lies 0.26 ± 0.05 V from that of the stack with no layer, for an unknown cause. So the zero of these shifts is unsure by about that much, and those from the blank were mostly more negative than the measured ones. This layer's mean shift is negative from the blank and positive from the stack with no layer, so the calculation doesn't show which way it moves a threshold.", "threshold_shift_of_all_cells_V": {"mean": -0.155, "standard_error": 0.073, "cells": 118, "mean_from_the_stack_with_no_layer": 0.145}, "r2SCAN": {"vacuum_step_hafnia_less_silica_eV": -2.411, "slab_gap_eV": 3.824, "highest_filled_state_shares": {"Si": 0.03, "O": 0.96, "Hf": 0.0, "Ta": 0.01, "Sn": 0.01}, "lowest_empty_state_shares": {"Si": 0.03, "O": 0.46, "Hf": 0.08, "Ta": 0.22, "Sn": 0.2}, "threshold_shift_V": 0.329, "largest_force_left_eV_per_angstrom": 0.048, "dopants": {"Sn": {"effective_coordination_number": 5.65, "oxygen_bond_angstrom": 2.086, "share_of_its_oxygens_on_Si": 0.7, "share_of_its_oxygens_on_Hf": 0.1}, "Ta": {"effective_coordination_number": 4.58, "oxygen_bond_angstrom": 1.901, "share_of_its_oxygens_on_Si": 0.26, "share_of_its_oxygens_on_Hf": 0.43}}, "Si_O_Si_bridges": 40, "oxygens_on_one_Si": 16, "O_O_bonds": 0}, "structure_from_the_learned_potentials": {"cell_angstrom": [10.5, 10.5, 30.0], "elements": "Si Si Si O O Si O Si O O O O O Si O Si O Si O O O Si O O Si O O O O O Si Si Si O Si Si O Si O O O O Si O Si O O O O O Si Si O O O Si Si O O O Si O O Si O O O O O O O O Hf O O O Hf O O O O O O O O O O O Hf Hf O O O O Hf O Hf Hf Hf Hf Hf O O O O Hf O Hf O Hf Hf O O O O Hf O O Hf O Hf Hf Hf O O Hf Hf O Hf Hf O O O O Hf O O O O O O O O O Ta O O Ta Ta O O O O O Sn O O O O Ta O O O Ta Sn O O O O Ta O", "tags": "100000100111101010100010000011111100110000011010001111111110111101101000122212212212222111111221112121211212122211211122211221112212212111221221111111111111111111111111111", "positions_angstrom": [[2.752, 5.302, 11.54], [4.351, 6.326, 9.001], [2.448, 8.462, 8.153], [2.838, 4.144, 6.312], [7.627, 9.33, 5.455], [5.653, 1.527, 7.902], [5.255, 0.666, 9.188], [7.677, 0.293, 6.149], [6.146, 0.677, 6.583], [4.045, 4.84, 12.474], [5.309, 3.243, 18.814], [3.615, 6.265, 10.489], [6.379, 7.093, 12.025], [7.079, 5.138, 6.255], [6.825, 5.057, 16.848], [1.261, 4.443, 6.562], [1.94, 4.244, 10.554], [0.442, 7.311, 6.503], [4.816, 9.072, 10.768], [1.574, 8.473, 6.769], [0.241, 3.421, 5.761], [9.214, 2.897, 6.078], [9.016, 5.783, 12.303], [8.537, 1.519, 5.418], [8.112, 7.9, 6.085], [5.745, 7.101, 8.843], [7.882, 7.853, 7.706], [10.353, 6.924, 7.954], [9.653, 4.171, 10.172], [9.381, 0.296, 12.245], [0.027, 7.68, 9.465], [8.783, 10.103, 10.885], [8.517, 5.105, 10.904], [0.449, 6.314, 10.244], [7.291, 6.694, 8.695], [4.309, 4.074, 6.991], [7.305, 9.537, 11.32], [8.034, 4.249, 16.084], [3.362, 9.729, 8.5], [4.557, 2.524, 7.303], [8.149, 4.062, 5.693], [8.451, 0.153, 7.567], [8.473, 1.536, 8.435], [9.554, 8.79, 10.21], [4.142, 10.216, 9.827], [7.405, 5.312, 7.847], [1.398, 8.523, 9.372], [3.285, 7.091, 8.067], [7.002, 2.208, 8.505], [9.685, 7.836, 5.65], [6.021, 8.648, 11.842], [10.209, 1.548, 12.918], [8.198, 6.427, 9.972], [3.498, 3.539, 14.921], [9.678, 3.066, 13.006], [0.011, 0.473, 15.947], [2.585, 1.221, 12.004], [8.851, 0.908, 9.887], [5.343, 9.77, 18.881], [4.376, 4.826, 8.426], [4.188, 3.538, 13.415], [7.132, 4.408, 11.395], [3.582, 2.384, 12.48], [0.629, 4.758, 9.726], [0.984, 4.418, 8.182], [3.075, 0.632, 10.61], [2.652, 10.472, 13.057], [9.368, 2.627, 7.675], [8.277, 4.928, 14.602], [7.318, 6.586, 5.52], [1.026, 5.926, 5.925], [5.529, 4.662, 6.065], [1.408, 9.896, 20.402], [3.854, 6.387, 22.759], [6.341, 1.14, 24.518], [3.854, 9.886, 22.761], [6.312, 2.86, 20.412], [6.383, 6.387, 22.561], [1.136, 6.383, 22.582], [2.498, 4.418, 20.431], [6.34, 4.638, 24.516], [3.542, 1.133, 24.579], [2.652, 9.539, 18.644], [8.781, 8.134, 24.582], [1.096, 4.633, 24.538], [6.341, 8.143, 24.511], [9.11, 2.88, 22.767], [7.453, 2.752, 15.987], [6.565, 9.97, 20.475], [3.993, 8.082, 19.243], [5.365, 6.392, 18.904], [0.0, 4.686, 20.868], [5.246, 8.139, 20.886], [6.383, 9.894, 22.557], [2.393, 6.384, 24.162], [5.312, 1.094, 20.97], [1.454, 6.362, 20.471], [9.318, 4.834, 19.034], [10.228, 1.132, 23.062], [9.341, 0.985, 18.892], [7.634, 9.885, 24.146], [2.533, 8.204, 20.752], [1.138, 9.885, 22.581], [4.794, 8.149, 17.088], [7.71, 4.396, 20.241], [2.392, 2.882, 24.162], [10.442, 9.781, 19.007], [10.225, 4.631, 23.064], [2.826, 6.47, 18.985], [7.634, 6.384, 24.149], [2.392, 9.884, 24.162], [9.11, 9.882, 22.765], [7.764, 8.207, 20.786], [0.043, 1.06, 20.924], [6.385, 2.883, 22.559], [1.158, 2.868, 20.419], [5.203, 4.711, 20.918], [6.374, 0.261, 16.218], [7.633, 2.881, 24.148], [3.541, 8.134, 24.578], [4.972, 4.636, 23.042], [3.977, 4.71, 18.986], [6.655, 6.314, 20.446], [1.138, 2.878, 22.58], [3.856, 2.885, 22.763], [9.226, 8.09, 19.412], [5.602, 2.139, 15.686], [4.769, 0.991, 14.352], [4.971, 8.138, 23.04], [4.973, 1.136, 23.042], [2.201, 1.307, 19.519], [1.097, 8.135, 24.539], [8.78, 4.631, 24.58], [0.068, 6.498, 18.983], [10.226, 8.134, 23.064], [10.127, 2.84, 19.067], [7.878, 9.585, 18.623], [7.191, 7.804, 16.492], [1.097, 1.136, 24.539], [8.783, 1.13, 24.58], [4.22, 1.773, 17.126], [9.111, 6.384, 22.77], [3.54, 4.636, 24.577], [1.839, 6.434, 16.361], [6.435, 9.312, 17.287], [10.466, 0.997, 14.444], [5.374, 9.107, 13.3], [2.821, 0.668, 17.57], [1.216, 7.791, 15.248], [9.274, 0.792, 16.923], [0.358, 9.355, 15.942], [2.728, 8.163, 14.258], [0.031, 8.14, 20.96], [5.67, 6.277, 14.605], [10.344, 4.941, 13.542], [1.065, 1.67, 12.024], [5.758, 3.525, 13.884], [3.255, 10.047, 16.076], [10.459, 6.887, 14.341], [2.352, 4.562, 16.159], [0.839, 4.224, 15.143], [2.278, 3.82, 17.838], [4.149, 5.303, 16.854], [3.903, 9.826, 14.241], [6.791, 5.401, 13.121], [8.07, 6.496, 18.958], [1.255, 1.233, 16.74], [7.672, 1.27, 19.981], [1.639, 5.587, 12.696], [5.672, 6.451, 16.417], [9.266, 4.431, 17.096]]}, "structure_after_r2SCAN": {"cell_angstrom": [10.5, 10.5, 30.0], "elements": "Si Si Si O O Si O Si O O O O O Si O Si O Si O O O Si O O Si O O O O O Si Si Si O Si Si O Si O O O O Si O Si O O O O O Si Si O O O Si Si O O O Si O O Si O O O O O O O O Hf O O O Hf O O O O O O O O O O O Hf Hf O O O O Hf O Hf Hf Hf Hf Hf O O O O Hf O Hf O Hf Hf O O O O Hf O O Hf O Hf Hf Hf O O Hf Hf O Hf Hf O O O O Hf O O O O O O O O O Ta O O Ta Ta O O O O O Sn O O O O Ta O O O Ta Sn O O O O Ta O", "tags": "100000100111101010100010000011111100110000011010001111111110111101101000122212212212222111111221112121211212122211211122211221112212212111221221111111111111111111111111111", "positions_angstrom": [[2.854, 5.312, 11.52], [4.351, 6.326, 9.001], [2.448, 8.462, 8.153], [2.838, 4.144, 6.312], [7.627, 9.33, 5.455], [5.653, 1.527, 7.902], [5.296, 0.633, 9.171], [7.677, 0.293, 6.149], [6.146, 0.677, 6.583], [4.172, 4.873, 12.424], [5.727, 3.263, 18.685], [3.654, 6.319, 10.491], [6.49, 7.084, 11.934], [7.079, 5.138, 6.255], [7.162, 5.071, 16.807], [1.261, 4.443, 6.562], [2.044, 4.259, 10.533], [0.442, 7.311, 6.503], [4.894, 9.077, 10.77], [1.574, 8.473, 6.769], [0.241, 3.421, 5.761], [9.214, 2.897, 6.078], [9.11, 5.786, 12.258], [8.537, 1.519, 5.418], [8.112, 7.9, 6.085], [5.745, 7.101, 8.843], [7.882, 7.853, 7.706], [10.353, 6.924, 7.954], [9.756, 4.138, 10.173], [9.52, 0.329, 12.216], [0.043, 7.664, 9.461], [8.868, 10.126, 10.876], [8.625, 5.101, 10.837], [0.497, 6.305, 10.243], [7.291, 6.694, 8.695], [4.309, 4.074, 6.991], [7.396, 9.576, 11.329], [8.34, 4.254, 16.02], [3.362, 9.729, 8.5], [4.557, 2.524, 7.303], [8.149, 4.062, 5.693], [8.451, 0.153, 7.567], [8.473, 1.536, 8.435], [9.595, 8.79, 10.213], [4.19, 10.189, 9.808], [7.405, 5.312, 7.847], [1.414, 8.508, 9.379], [3.285, 7.091, 8.067], [7.002, 2.208, 8.505], [9.685, 7.836, 5.65], [6.136, 8.642, 11.794], [10.357, 1.593, 12.851], [8.281, 6.422, 9.919], [3.729, 3.577, 14.838], [9.814, 3.102, 12.986], [0.339, 0.527, 15.846], [2.708, 1.265, 11.977], [8.892, 0.925, 9.881], [5.802, 9.821, 18.736], [4.376, 4.826, 8.426], [4.386, 3.559, 13.324], [7.247, 4.399, 11.333], [3.734, 2.419, 12.406], [0.713, 4.755, 9.726], [0.984, 4.418, 8.182], [3.15, 0.619, 10.6], [2.774, 10.57, 13.085], [9.368, 2.627, 7.675], [8.549, 4.968, 14.56], [7.318, 6.586, 5.52], [1.026, 5.926, 5.925], [5.529, 4.662, 6.065], [1.87, 9.926, 20.27], [4.376, 6.438, 22.62], [6.863, 1.192, 24.379], [4.376, 9.937, 22.622], [6.766, 2.909, 20.267], [6.906, 6.438, 22.423], [1.658, 6.434, 22.444], [2.986, 4.474, 20.317], [6.862, 4.689, 24.377], [4.064, 1.184, 24.44], [3.1, 9.595, 18.548], [9.303, 8.186, 24.443], [1.618, 4.684, 24.4], [6.863, 8.194, 24.373], [9.633, 2.931, 22.628], [7.758, 2.77, 15.861], [7.035, 10.016, 20.317], [4.447, 8.139, 19.111], [5.816, 6.43, 18.743], [0.488, 4.738, 20.741], [5.745, 8.172, 20.733], [6.905, 9.945, 22.419], [2.915, 6.435, 24.023], [5.796, 1.135, 20.834], [1.922, 6.418, 20.332], [9.773, 4.877, 18.915], [10.75, 1.183, 22.923], [9.811, 1.06, 18.794], [8.156, 9.936, 24.007], [3.022, 8.25, 20.639], [1.66, 9.936, 22.442], [5.204, 8.197, 16.979], [8.176, 4.427, 20.099], [2.915, 2.934, 24.023], [10.893, 9.84, 18.88], [10.748, 4.683, 22.925], [3.284, 6.525, 18.864], [8.156, 6.436, 24.01], [2.915, 9.935, 24.024], [9.632, 9.934, 22.626], [8.265, 8.276, 20.668], [0.543, 1.115, 20.793], [6.908, 2.934, 22.42], [1.647, 2.935, 20.278], [5.69, 4.768, 20.777], [6.753, 0.256, 16.001], [8.156, 2.932, 24.009], [4.063, 8.185, 24.439], [5.494, 4.688, 22.904], [4.413, 4.745, 18.831], [7.109, 6.364, 20.296], [1.66, 2.929, 22.441], [4.378, 2.936, 22.624], [9.684, 8.147, 19.276], [5.937, 2.118, 15.489], [5.004, 1.0, 14.197], [5.493, 8.189, 22.901], [5.495, 1.187, 22.903], [2.665, 1.369, 19.375], [1.619, 8.187, 24.4], [9.302, 4.682, 24.441], [0.523, 6.542, 18.856], [10.749, 8.185, 22.925], [10.598, 2.9, 18.959], [8.318, 9.616, 18.473], [7.585, 7.809, 16.362], [1.619, 1.187, 24.4], [9.305, 1.182, 24.442], [4.59, 1.806, 16.964], [9.633, 6.435, 22.631], [4.062, 4.687, 24.438], [2.126, 6.496, 16.259], [6.875, 9.351, 17.126], [10.718, 1.055, 14.358], [5.569, 9.063, 13.29], [3.195, 0.725, 17.455], [1.441, 7.818, 15.134], [9.632, 0.887, 16.847], [0.639, 9.407, 15.852], [2.904, 8.185, 14.088], [0.526, 8.197, 20.814], [5.984, 6.286, 14.54], [10.487, 4.966, 13.522], [1.198, 1.743, 11.948], [5.971, 3.54, 13.758], [3.586, 10.018, 16.006], [10.631, 6.912, 14.305], [2.627, 4.617, 16.072], [1.086, 4.276, 15.109], [2.626, 3.861, 17.763], [4.477, 5.348, 16.74], [4.095, 9.846, 14.149], [7.019, 5.428, 13.036], [8.528, 6.544, 18.846], [1.619, 1.259, 16.613], [8.132, 1.323, 19.843], [1.753, 5.596, 12.678], [6.032, 6.476, 16.35], [9.59, 4.403, 17.014]]}, "run_times": ["melt and quench of 2 cells with the learned potential PET-MAD, 64 runs (171 atoms): 2,475 to 5,397 s each on 4 vCPUs (AMD EPYC, Intel Xeon).", "r²SCAN relaxation, 128 runs (171 atoms): 139 to 2,448 s each on 16 vCPUs (AMD EPYC, Intel Xeon).", "HSE06 single point, 4 runs (171 atoms): 484 to 1,053 s each on 16 vCPUs (AMD EPYC, Intel Xeon)."]}